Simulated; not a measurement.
{"fragment": "SiH4", "formula": "SiH4", "face": "Mo(111)", "about": "Part of a network of reactions for the thermal atomic layer deposition of Mo on itself. The slab was cut from the crystal at rev-vdW-DF2's lattice (a = 3.149 Å), and is 9.7 Å thick, with its lowest 50% of atoms held. In rev-vdW-DF2 its surface energy is 8% above that of the lowest face that was tried, (110). In rev-vdW-DF2's tests of this slab with Cl, CO and an adatom, a finer k-mesh than the energies' moved an energy of adsorption by up to 0.03 eV (1.5%), a wider cell (where the site was the same) by 0.010 eV (0.6%), and more held layers by 0.06 eV (3.7%), where the percentages are of those energies' mean size.", "method": "Plane-wave PAW DFT. rev-vdW-DF2 made the structures and vibrations, from starts that learned potentials proposed, and r²SCAN+rVV10, optB88-vdW and RPBE are single points on those structures. optB88-vdW is close kin to rev-vdW-DF2, so their agreement shows little, and RPBE has no dispersion, so it binds large fragments too weakly. A star marks what is adsorbed. Each fragment is alone in its cell on a clean face, where a film that grows is crowded and rough. Energies are electronic, with no zero-point energy unless they say so. The slab is Mo84, with its lowest 42 atoms held, in a cell of 1.20 nm² by 27.5 Å, with a dipole correction. Its k-mesh is 2×2 shifted for structures and 3×3 shifted for energies, which are extrapolated from a Gaussian smearing of 0.2 eV. Each energy had a search for lower electronic states. rev-vdW-DF2's also tested for a magnet, and the other methods have spin only where it found one. Free molecules and solids were relaxed in rev-vdW-DF2 too, in cells and meshes of their own, and each method has one cutoff for them and the slab. Atoms count as bonded within 1.22 times the sum of their covalent radii plus 0.1 Å, and hollows of different stacking aren't told apart. Wavenumbers are with the slab held still, so by the reduced mass the stretch of a bond to one of its atoms is too low, by up to about half where that atom is much the lighter.", "search": "The learned potential PET-MAD relaxed 32 starts, which were made by bringing the free molecule down onto the face, and as that could put its centre on the slab, 24 more that were docked. It then tried 16 changes to the lowest. Another learned potential relaxed 96 more starts. DFT relaxed 3 of the proposed structures.", "known_errors": ["Against 9 binding energies of H, O and small molecules on Ru, Rh and Ir, derived from measurements, the mean absolute error was 0.33 eV (29% of the mean size) in rev-vdW-DF2, 0.49 (43%) in r²SCAN+rVV10, 0.33 (29%) in optB88-vdW and 0.29 (25%) in RPBE. In rev-vdW-DF2, all of them were too strong. RPBE's error is mostly that of NH₃ and two alkanes, which it binds too weakly or not at all. In rev-vdW-DF2, 7 differences between them of over 0.2 eV (0.61 on average) were 25% off, and 100% had the right sign. So rev-vdW-DF2 missed our pass mark (0.2 eV and 25%, with differences under 50% off and 85% right in sign). Trends between faces are barely tested. No measured case had a halogen, a precursor or a large ligand, or was on Mo or a compound.", "A random 75 early fragments were searched again, about three times as hard and from another seed. In rev-vdW-DF2 that found a state over 0.1 eV lower (3% of a mean formation energy) in 6 of them, by at most 0.8 eV. The larger ones among them had had about 50 to 65 starts on PET-MAD, where later ones have 112."], "first_starts_that_became_something_else_on_PET-MAD": {"SiH3* + H*": 18, "SiH* + 3 H*": 3, "SiH2* + 2 H*": 2}, "adsorption_energy_eV": {"reaction": "SiH4(g) → SiH4*", "rev-vdW-DF2": -0.51, "r²SCAN+rVV10": -0.59, "optB88-vdW": -0.49, "RPBE": -0.01, "range": "0.58 eV, 145% of their mean size (0.10 eV without RPBE)", "signs": "too near zero to tell"}, "desorption": {"about": "Whole, by detailed balance with an ideal gas, assuming that every collision sticks with no barrier, on 15 sites a nm². It may react sooner. The adsorbate's atoms vibrate harmonically on a rigid slab, with imaginary modes and those under 50 cm⁻¹ raised to that, which understates the entropy of what is loosely bound.", "°C": [200, 300, 400], "rev-vdW-DF2_zero_point_change_on_adsorbing_eV": -0.0, "free_energy_of_adsorption_at_10_Pa_eV": {"rev-vdW-DF2": [0.49, 0.69, 0.89], "r²SCAN+rVV10": [0.4, 0.61, 0.81], "optB88-vdW": [0.51, 0.72, 0.92]}, "log10_rate_constant_per_s": {"rev-vdW-DF2": [9.4, 10.2, 10.8], "r²SCAN+rVV10": [8.5, 9.5, 10.1], "optB88-vdW": [9.6, 10.4, 10.9], "range": [1.1, 0.9, 0.8]}, "unbound_at_this_structure_or_too_weakly_bound_for_a_rate_in": ["RPBE"]}, "in_rev-vdW-DF2": {"bonded": "Si to 1 Mo; H to 1 Mo (×2)", "bonds_to_the_slab_Å": {"Si1–Mo(s)": [2.63], "H4–Mo(s)": [2.06], "H5–Mo(s)": [2.08]}, "own_bonds_Å": {"Si1–H2": 1.49, "Si1–H3": 1.49, "Si1–H4": 1.56, "Si1–H5": 1.56}, "bader_charge_e": -0.11, "bader_charges_e": {"Si1": 2.48, "H2": -0.65, "H3": -0.64, "H4": -0.65, "H5": -0.65}, "work_function_eV": {"clean": 4.27, "with_it": 3.94}, "d_band_centre_of_the_bonded_atoms_when_clean_eV": -0.09, "largest_move_of_a_slab_atom_Å": 0.09, "wavenumbers_cm-1": "39 46 140 156 279 516 632 699 908 990 1075 1682 1742 2154 2178", "structure_Å": "Si1 0.00 0.00 2.67; H2 1.33 -0.29 3.26; H3 -1.02 0.18 3.74; H4 -0.54 -1.12 1.71; H5 -0.03 1.27 1.77; Mo(s) -0.50 0.15 0.09"}, "doubts": ["Some of these results are doubtful; see the notes after them."], "notes_on_the_results": {"doubts": ["In DFT 1 of its 3 starts didn't stay whole, and the lowest of those became SiH3* + H*, so this minimum may be a high and short-lived one, whose energy is no guide to how strongly the face binds it."]}, "run_times": ["a search for a fragment's poses with the learned potential PET-MAD (89 atoms): 348 s on 16 vCPUs (Intel Xeon).", "relaxations with a learned potential, and not DFT (89 atoms): 13 s on one shared H100.", "rev-vdW-DF2 relaxation of a slab, 4 runs (84 to 89 atoms): 71 to 471 s each on 16 vCPUs (AMD EPYC, Intel Xeon).", "rev-vdW-DF2 single point on a slab, with a search for lower electronic states, 3 runs (84 to 89 atoms): 73 to 595 s each on 16 vCPUs (AMD EPYC, Intel Xeon).", "r²SCAN+rVV10 single point on a slab, with a search for lower electronic states, 2 runs (84 to 89 atoms): 220 to 604 s each on 16 vCPUs (AMD EPYC, Intel Xeon).", "optB88-vdW single point on a slab, with a search for lower electronic states, 2 runs (84 to 89 atoms): 70 to 93 s each on 16 vCPUs (AMD EPYC).", "RPBE single point on a slab, with a search for lower electronic states, 2 runs (84 to 89 atoms): 68 to 80 s each on 16 vCPUs (AMD EPYC).", "rev-vdW-DF2 force constants of an adsorbate by finite differences in the DFT code (89 atoms): 439 s on 16 vCPUs (AMD EPYC)."]}